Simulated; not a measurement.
{"material": "amorphous SiO₂/largely crystalline HfO₂ with an oxide layer of 75% Ge and 25% Nb", "family": "dipole layers between amorphous silica and largely crystalline hafnia", "design": {"dopant": "Nb", "codopant": "Ge", "share": 75}, "added_cations_1e14_per_cm2": {"Ge": 5.44, "Nb": 1.81}, "method": "Learned potentials made this structure. NEP89 quenched the two films, and PET-MAD relaxed them, and then, with every mass set to 25 u, melted the middle of the stack at 5000 K, held it at 3200 K for 4.5 ps, cooled it to 1400 K in 9 ps and then to 100 K, and relaxed it. r²SCAN at 500 eV (PAW, Γ point, dipole correction) then relaxed it for up to 12 steps, towards 0.12 eV/Å. Atoms tagged 0 stayed where the potentials put them, and those tagged 2 moved as one body. The undoped stacks' and crystalline oxides' values were calculated beforehand in the DFT code, with the same PAW files. A threshold shift is the vacuum step of a blank, which is the same stack with a layer of HfO₂, less this stack's.", "check_against_measurements": "This method missed its check: for six elements, differences between mean shifts were 0.32 V off, where 0.25 was allowed and predicting no change gives 0.44. That supports a large change's direction, and not its size. The other quantities are unchecked. No measured shift was compared for Ge. No measured shift was compared for Nb.", "limits": "There is no silicon channel, gate metal or fixed charge, and the layer was put at the interface by hand. The potentials have no explicit long-range electrostatics. PET-MAD's energies favour large dipoles more than r²SCAN's do, so it probably exaggerates differences between layers. The slab's free faces can set its gap. The melt's height is fixed by an assumed volume for each oxide, which the added thickness mostly repeats.", "note": "This is one small glass. Its step scatters from glass to glass by 0.6 to 1.2 V, depending on the layer, so only the mean of many is a prediction. A state's shares are as the DFT code divides it among the atoms, and another division would give other shares.", "zero_of_the_shifts": "The blank only adds HfO₂ to HfO₂, which should shift nothing, yet its vacuum step lies 0.26 ± 0.05 V from that of the stack with no layer, for an unknown cause. So the zero of these shifts is unsure by about that much, and those from the blank were mostly more negative than the measured ones. This layer's mean shift is negative from the blank and positive from the stack with no layer, so the calculation doesn't show which way it moves a threshold.", "threshold_shift_of_all_cells_V": {"mean": -0.084, "standard_error": 0.078, "cells": 128, "mean_from_the_stack_with_no_layer": 0.18}, "r2SCAN": {"vacuum_step_hafnia_less_silica_eV": -0.476, "slab_gap_eV": 2.436, "highest_filled_state_shares": {"O": 0.95, "Si": 0.0, "Hf": 0.05, "Ge": 0.0, "Nb": 0.0}, "lowest_empty_state_shares": {"O": 0.54, "Si": 0.02, "Hf": 0.02, "Ge": 0.41, "Nb": 0.0}, "threshold_shift_V": -1.044, "largest_force_left_eV_per_angstrom": 0.68, "dopants": {"Ge": {"effective_coordination_number": 4.01, "oxygen_bond_angstrom": 1.77, "share_of_its_oxygens_on_Si": 0.45, "share_of_its_oxygens_on_Hf": 0.35}, "Nb": {"effective_coordination_number": 4.49, "oxygen_bond_angstrom": 1.906, "share_of_its_oxygens_on_Si": 0.1, "share_of_its_oxygens_on_Hf": 0.7}}, "Si_O_Si_bridges": 42, "oxygens_on_one_Si": 11, "O_O_bonds": 0}, "structure_from_the_learned_potentials": {"cell_angstrom": [10.5, 10.5, 30.0], "elements": "O Si O Si O O O Si O O Si Si O O Si Si O Si O Si O O O O O O Si O O Si Si O Si O O O O O O O O O Si O Si Si Si Si O O O O O O O O Si Si O O O O Si Si O O Si O O O O Si O O Hf O Hf O O O O O O O Hf Hf O Hf O O O O O O O O O O O Hf O Hf O O O Hf Hf O Hf O Hf O O O O Hf O O O O O Hf Hf Hf O Hf O Hf O O O O O Hf Hf O Hf Hf Hf O Hf O Hf O Ge O O O Nb O Ge O O O Ge O Nb O Ge Ge O O Ge O O O O O O", "tags": "1001101011100111000101100011100111001000000110010111100010001011001111101211211111111112221221112222222121112221222121212221111122212112222111221111111111111111111111111", "positions_angstrom": [[8.792, 1.507, 13.172], [8.084, 5.656, 6.915], [2.458, 1.23, 8.111], [3.333, 0.111, 12.795], [4.215, 5.993, 10.198], [4.621, 7.228, 5.82], [2.367, 3.081, 10.208], [8.967, 0.831, 7.499], [6.282, 6.124, 12.462], [6.079, 7.553, 10.354], [1.675, 2.1, 11.317], [7.81, 8.662, 7.116], [7.625, 8.585, 8.75], [8.487, 6.491, 11.164], [5.723, 6.058, 10.804], [6.525, 9.063, 9.87], [8.011, 5.58, 8.543], [2.859, 3.557, 6.082], [8.404, 7.239, 6.588], [8.082, 5.912, 12.652], [5.014, 1.647, 7.558], [1.62, 7.828, 13.736], [0.322, 2.762, 11.944], [6.356, 9.006, 6.484], [0.539, 3.223, 8.28], [4.599, 8.04, 8.283], [6.653, 3.046, 11.048], [9.748, 4.411, 10.31], [5.868, 8.382, 13.8], [5.016, 5.669, 6.234], [3.93, 6.607, 8.71], [6.979, 9.764, 11.228], [1.227, 7.386, 9.56], [6.418, 4.612, 10.557], [9.648, 1.973, 6.55], [4.716, 5.544, 7.812], [1.303, 0.855, 10.389], [10.43, 6.488, 9.267], [6.643, 5.344, 6.15], [5.637, 10.237, 9.073], [2.336, 6.854, 8.467], [2.965, 3.714, 7.693], [6.07, 1.26, 8.705], [8.195, 2.569, 10.856], [5.159, 7.004, 13.507], [10.417, 3.417, 6.761], [4.815, 8.59, 6.754], [2.436, 7.878, 12.319], [9.85, 0.458, 8.794], [9.807, 10.107, 11.336], [4.862, 0.022, 12.398], [2.703, 1.587, 12.439], [1.68, 7.125, 11.102], [3.967, 4.629, 5.487], [7.546, 1.38, 8.057], [0.984, 8.976, 9.359], [9.365, 10.451, 12.896], [3.644, 0.997, 6.969], [3.87, 9.921, 6.539], [9.304, 4.615, 6.53], [6.307, 2.878, 12.621], [1.226, 3.705, 5.778], [9.096, 5.77, 9.788], [9.402, 3.426, 11.532], [8.76, 9.914, 6.711], [3.258, 1.998, 5.722], [0.193, 10.28, 9.987], [8.224, 9.444, 13.37], [5.807, 2.183, 9.996], [8.686, 4.39, 12.68], [2.576, 9.438, 11.907], [2.073, 2.758, 8.646], [7.446, 2.353, 18.349], [3.231, 9.119, 22.691], [4.592, 4.016, 19.237], [8.559, 7.96, 20.879], [1.479, 8.005, 22.977], [5.112, 0.073, 20.475], [1.514, 2.263, 20.969], [1.317, 10.36, 20.198], [4.807, 8.388, 17.095], [5.021, 2.525, 20.646], [0.901, 9.24, 16.274], [8.498, 5.455, 20.638], [5.207, 9.018, 18.948], [3.269, 6.54, 20.295], [4.768, 5.207, 20.948], [10.229, 0.092, 24.08], [8.478, 4.19, 24.506], [4.977, 4.189, 24.513], [1.434, 0.943, 17.275], [8.481, 1.384, 24.454], [1.481, 9.444, 24.503], [6.77, 10.268, 18.628], [1.458, 3.835, 17.012], [1.512, 7.435, 20.969], [10.228, 9.12, 22.69], [8.478, 9.442, 24.505], [4.978, 6.632, 24.456], [3.23, 5.339, 24.082], [10.226, 1.342, 22.495], [3.231, 0.089, 24.082], [1.476, 6.634, 24.448], [8.523, 2.584, 20.804], [1.475, 1.385, 24.452], [10.285, 1.166, 20.389], [8.771, 3.998, 19.26], [6.68, 4.484, 19.389], [6.729, 0.09, 24.082], [3.231, 3.87, 22.691], [8.477, 2.754, 22.98], [2.177, 7.358, 18.522], [6.725, 3.871, 22.692], [3.231, 1.343, 22.5], [4.979, 9.44, 24.509], [3.22, 0.936, 20.364], [6.724, 6.593, 22.5], [4.873, 7.853, 20.752], [6.726, 9.121, 22.69], [2.676, 4.886, 19.26], [10.228, 6.592, 22.495], [8.478, 8.005, 22.979], [6.727, 5.339, 24.084], [1.396, 9.276, 18.388], [4.78, 6.195, 18.738], [10.153, 6.707, 20.413], [7.374, 3.017, 15.322], [4.844, 6.499, 16.72], [1.482, 4.192, 24.505], [3.23, 6.593, 22.498], [4.982, 1.383, 24.458], [3.155, 2.307, 18.828], [8.48, 6.631, 24.449], [6.806, 1.233, 20.134], [6.519, 6.223, 20.371], [10.23, 3.868, 22.69], [4.979, 8.003, 22.981], [1.48, 2.754, 22.978], [10.23, 5.34, 24.079], [9.921, 10.416, 18.34], [8.434, 9.038, 19.062], [6.875, 7.703, 19.009], [4.978, 2.752, 22.982], [6.727, 1.345, 22.498], [7.227, 2.03, 13.908], [8.426, 6.565, 14.063], [8.558, 8.169, 16.845], [8.427, 4.55, 17.257], [1.465, 5.697, 17.532], [10.433, 2.554, 18.889], [6.459, 9.826, 12.993], [2.923, 10.249, 14.347], [4.854, 6.085, 14.711], [10.256, 8.077, 18.957], [6.985, 3.48, 16.995], [0.201, 10.317, 13.806], [8.567, 6.565, 16.08], [5.296, 3.903, 17.229], [1.426, 9.356, 14.614], [10.18, 0.548, 16.62], [3.898, 7.184, 12.503], [10.479, 5.253, 19.072], [1.554, 2.506, 18.073], [3.301, 9.871, 18.892], [6.423, 0.569, 14.297], [6.819, 6.174, 16.4], [10.472, 6.182, 16.49], [8.49, 0.067, 20.488], [2.885, 5.992, 16.438]]}, "structure_after_r2SCAN": {"cell_angstrom": [10.5, 10.5, 30.0], "elements": "O Si O Si O O O Si O O Si Si O O Si Si O Si O Si O O O O O O Si O O Si Si O Si O O O O O O O O O Si O Si Si Si Si O O O O O O O O Si Si O O O O Si Si O O Si O O O O Si O O Hf O Hf O O O O O O O Hf Hf O Hf O O O O O O O O O O O Hf O Hf O O O Hf Hf O Hf O Hf O O O O Hf O O O O O Hf Hf Hf O Hf O Hf O O O O O Hf Hf O Hf Hf Hf O Hf O Hf O Ge O O O Nb O Ge O O O Ge O Nb O Ge Ge O O Ge O O O O O O", "tags": "1001101011100111000101100011100111001000000110010111100010001011001111101211211111111112221221112222222121112221222121212221111122212112222111221111111111111111111111111", "positions_angstrom": [[8.798, 1.465, 13.29], [8.084, 5.656, 6.915], [2.458, 1.23, 8.111], [3.311, 0.093, 12.684], [4.231, 5.968, 10.184], [4.621, 7.228, 5.82], [2.37, 3.119, 10.206], [8.967, 0.831, 7.499], [6.258, 6.104, 12.412], [6.095, 7.561, 10.353], [1.671, 2.141, 11.303], [7.81, 8.662, 7.116], [7.625, 8.585, 8.75], [8.488, 6.491, 11.12], [5.748, 6.049, 10.75], [6.533, 9.068, 9.86], [8.011, 5.58, 8.543], [2.859, 3.557, 6.082], [8.404, 7.239, 6.588], [8.048, 5.892, 12.574], [5.014, 1.647, 7.558], [1.666, 7.729, 13.653], [0.31, 2.763, 11.953], [6.356, 9.006, 6.484], [0.539, 3.223, 8.28], [4.599, 8.04, 8.283], [6.671, 3.045, 11.002], [9.727, 4.388, 10.27], [5.883, 8.343, 13.797], [5.016, 5.669, 6.234], [3.93, 6.607, 8.71], [7.032, 9.781, 11.213], [1.22, 7.382, 9.527], [6.481, 4.614, 10.517], [9.648, 1.973, 6.55], [4.716, 5.544, 7.812], [1.293, 0.92, 10.339], [10.43, 6.488, 9.267], [6.643, 5.344, 6.15], [5.637, 10.237, 9.073], [2.336, 6.854, 8.467], [2.965, 3.714, 7.693], [6.07, 1.26, 8.705], [8.211, 2.514, 10.88], [5.114, 7.021, 13.391], [10.417, 3.417, 6.761], [4.815, 8.59, 6.754], [2.449, 7.888, 12.199], [9.85, 0.458, 8.794], [9.968, 10.123, 11.47], [4.81, -0.13, 12.249], [2.68, 1.576, 12.426], [1.666, 7.083, 11.061], [3.967, 4.629, 5.487], [7.546, 1.38, 8.057], [0.984, 8.976, 9.359], [9.298, 10.431, 12.936], [3.644, 0.997, 6.969], [3.87, 9.921, 6.539], [9.304, 4.615, 6.53], [6.266, 2.859, 12.552], [1.226, 3.705, 5.778], [9.098, 5.764, 9.761], [9.401, 3.429, 11.505], [8.76, 9.914, 6.711], [3.258, 1.998, 5.722], [0.219, 10.3, 9.986], [8.187, 9.402, 13.379], [5.801, 2.197, 9.973], [8.647, 4.374, 12.636], [2.391, 9.482, 11.871], [2.073, 2.758, 8.646], [7.144, 2.401, 18.076], [2.937, 9.196, 22.393], [4.281, 4.041, 18.904], [8.25, 8.053, 20.545], [1.185, 8.082, 22.679], [4.858, 0.114, 20.18], [1.257, 2.372, 20.644], [0.898, 10.467, 19.845], [4.461, 8.392, 16.813], [4.638, 2.525, 20.253], [1.05, 9.18, 16.243], [8.191, 5.522, 20.357], [4.889, 9.06, 18.661], [3.0, 6.517, 20.078], [4.5, 5.185, 20.662], [9.936, 0.169, 23.782], [8.184, 4.267, 24.208], [4.683, 4.266, 24.215], [1.098, 1.333, 16.321], [8.187, 1.461, 24.157], [1.187, 9.521, 24.205], [6.434, 10.3, 18.275], [1.186, 3.922, 16.639], [1.213, 7.687, 20.571], [9.934, 9.196, 22.392], [8.184, 9.518, 24.208], [4.685, 6.709, 24.158], [2.936, 5.416, 23.784], [9.932, 1.419, 22.197], [2.937, 0.166, 23.784], [1.182, 6.71, 24.15], [8.254, 2.651, 20.504], [1.181, 1.462, 24.154], [10.011, 1.35, 20.177], [8.502, 4.071, 19.007], [6.405, 4.526, 19.062], [6.435, 0.167, 23.784], [2.938, 3.947, 22.393], [8.183, 2.831, 22.682], [2.05, 7.294, 18.319], [6.431, 3.948, 22.394], [2.937, 1.42, 22.202], [4.686, 9.517, 24.211], [2.964, 1.052, 20.071], [6.43, 6.67, 22.202], [4.562, 7.87, 20.443], [6.433, 9.198, 22.392], [2.386, 4.864, 18.995], [9.935, 6.669, 22.197], [8.184, 8.082, 22.681], [6.434, 5.416, 23.786], [1.196, 9.011, 18.475], [4.496, 6.18, 18.481], [9.812, 6.785, 20.159], [7.232, 3.114, 15.167], [4.549, 6.5, 16.467], [1.188, 4.268, 24.207], [2.936, 6.67, 22.2], [4.688, 1.46, 24.16], [2.76, 2.256, 18.389], [8.186, 6.708, 24.152], [6.539, 1.255, 19.785], [6.214, 6.254, 20.095], [9.936, 3.945, 22.392], [4.685, 8.079, 22.683], [1.187, 2.831, 22.68], [9.936, 5.416, 23.781], [9.458, 10.402, 17.462], [8.076, 9.058, 18.632], [6.554, 7.731, 18.7], [4.684, 2.829, 22.684], [6.434, 1.422, 22.2], [7.145, 2.026, 13.848], [8.397, 6.585, 13.945], [8.216, 8.147, 16.555], [8.176, 4.652, 17.029], [1.224, 5.689, 17.299], [10.139, 2.524, 18.495], [6.418, 9.786, 12.944], [2.982, 10.216, 14.273], [4.516, 6.064, 14.45], [9.901, 8.089, 18.612], [6.7, 3.589, 16.799], [0.039, 10.174, 14.205], [8.305, 6.493, 15.908], [4.994, 3.954, 16.916], [1.654, 9.175, 14.584], [10.405, 0.107, 16.089], [3.979, 7.406, 12.29], [10.229, 5.29, 18.87], [1.188, 2.531, 17.623], [2.998, 9.925, 18.695], [6.319, 0.565, 14.197], [6.512, 6.149, 16.071], [10.234, 6.306, 16.325], [8.307, 0.169, 19.933], [2.579, 6.084, 16.161]]}, "run_times": ["melt and quench of 2 cells with the learned potential PET-MAD, 64 runs (169 atoms): 3,325 to 6,371 s each on 4 vCPUs (AMD EPYC, Intel Xeon).", "r²SCAN relaxation, 128 runs (169 atoms): 109 to 1,990 s each on 16 vCPUs (AMD EPYC, Intel Xeon).", "HSE06 single point, 4 runs (169 atoms): 419 to 728 s each on 16 vCPUs (AMD EPYC, Intel Xeon)."]}